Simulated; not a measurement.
{"formula": "NaP", "space_group": "P2_12_12_1", "property": "spin–orbit splittings at the band edges", "method": {"name": "r²SCAN with spin–orbit coupling", "program": "dft", "known_error": "In our tests on 11 semiconductors with no atom heavier than tellurium, r²SCAN's split-off energies were typically 5% under the measured ones (in Carrier and Wei, arXiv:cond-mat/0403409), while its gaps are usually too narrow, and its spin splittings have had only one test against measurement (Sakano et al., arXiv:1205.3005)."}, "notes": ["The bands, and so the gap, were made self-consistent with spin–orbit coupling, with no atom moved.", "Coordinates of k are in the reciprocal axes of the conventional cell.", "The remaining notes are on the crystal's structure and ground state.", "The gap in r²SCAN is typically 20 to 30% too narrow, by our tests."], "structure": {"cell": {"a": 5.605, "b": 6.02, "c": 10.084}, "sites": [["Na", "4a", 0.1149, 0.1125, 0.4185], ["Na", "4a", 0.1557, 0.3349, 0.7843], ["P", "4a", 0.1121, 0.5566, 0.5338], ["P", "4a", 0.1543, 0.1798, 0.1166]], "relaxed_in": "r²SCAN", "starting_structure": "a measured one from the Crystallography Open Database"}, "values": {"r²SCAN_gap_without_the_coupling_eV": 1.19, "r²SCAN_gap_with_the_coupling_eV": 1.18, "valence_top_at": "near k = (0, 0.19, 0)", "conduction_bottom_at": "Γ", "valence_spin_splitting_meV": 3, "conduction_spin_splitting_meV": 0, "conduction_spin_splitting_coefficient_α_eV_Å": "under 0.05"}, "ground_state": {"method": "r²SCAN", "program": "dft", "energy_above_hull_meV_per_atom": 0, "magnetic_order": "none"}, "notes_on_the_results": {"notes": ["Without the coupling, neither edge is a threefold level that lies clear of the other bands, so no split-off energy is given.", "Spins at the valence edge: the band's two branches lie 3.2 meV apart. The edge lies 0.196 Å⁻¹ from Γ, where time reversal makes them meet, and 42 meV higher than the band there. That is more than the splitting, so the edge has been moved by something else, and no linear coefficient describes it.", "Spins at the conduction edge: the band's two branches lie within 1 meV of each other. Near Γ they have no splitting that is linear in k, or one with a coefficient under 0.05 eV Å. The fit gives about 0.019, which is too small to be resolved here."]}, "run_times": {"this_property": ["r²SCAN+SOC single point with band energies (16 atoms, 36 k-points, with a search for the band edges over many further k-points): 60 s on 16 vCPUs (AMD EPYC)."]}}